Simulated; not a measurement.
{"formula": "AgBi2InS5", "space_group": "Cmc2_1", "property": "point defect", "of": {"defect": "S vacancy", "site": ["S", "4a", 0, 0.4347, 0.9328]}, "method": {"name": "HSE06 supercell at one k-point, with the atoms held where r²SCAN left them after a search in PBEsol, and corrected for its size", "program": "VASP 6.6.1, with our DFT code for the band gap and the permittivities, and pydefect 0.10.1 for the correction", "known_error": "Seven anion vacancies' levels were 0.5 eV from measured ones on average."}, "notes": ["Only the nearest neighbours are listed, so longer bonds may be left out.", "The remaining notes are on the crystal's structure and ground state.", "r²SCAN puts Cu's and Ag's filled d levels too high, so such a compound's gap is typically 0.6 to 1.1 eV too narrow, and can close.", "With spin–orbit coupling a gap in r²SCAN is usually too narrow, so it needn't be nearer the real one than the gap without."], "values": {"host_band_gap_eV": 1.86, "stable_charges": [2, 0, -2], "transition_levels": [{"charges": "+2/0", "above_valence_band_eV": 0.87, "below_conduction_band_eV": 1.0}, {"charges": "0/-2", "above_valence_band_eV": 1.45, "below_conduction_band_eV": 0.41}]}, "structure": {"cell": {"a": 3.923, "b": 17.691, "c": 12.714}, "sites": [["Ag", "4a", 0, 0.0124, 0], ["Bi", "4a", 0, 0.347, 0.2778], ["Bi", "4a", 0, 0.4047, 0.7338], ["In", "4a", 0, 0.2937, 0.9828], ["S", "4a", 0, 0.0033, 0.6972], ["S", "4a", 0, 0.1453, 0.924], ["S", "4a", 0, 0.2064, 0.329], ["S", "4a", 0, 0.2192, 0.6136], ["S", "4a", 0, 0.4347, 0.9328]], "relaxed_in": "r²SCAN", "starting_structure": "a calculated one from the Alexandria database"}, "ground_state": {"method": "r²SCAN", "program": "our DFT code", "energy_above_hull_meV_per_atom": 46, "magnetic_order": "none"}, "notes_on_the_results": {"notes": ["Charges from +2 to −2 were calculated, in a supercell of 54 atoms whose images lie 10.6 Å apart. There, at one mean-value k-point, away from Γ, VASP relaxed 15 defect structures with PBEsol, and then, with r²SCAN, the best at each charge that the defect held. A relaxation stops, often at its first step in the second functional, once it is predicted to gain under 4 meV more in the first or 8 meV in the second, and that gain is counted. One that runs out of steps may have up to 50 meV left. The size correction (after Kumagai and Oba) uses a static permittivity of 16 to 84 by axis. Of three sites it is on the one that is lowest at a charge of +2, by 0.31 and 0.36 eV in PBEsol. Its other charges were started only there, and on another site its levels may differ. Of the five sites that S has, only three were calculated.", "VASP then ran HSE06 on six of the defect's structures and on the perfect cell, with the atoms held. Those are the states that were stable in r²SCAN or might become so, and the hybrid hasn't tested any other charge. The valence-band top is the perfect cell's highest level, moved by r²SCAN's step from its k-point to the true top, and the gap of 1.9 eV is HSE06's by our DFT code. These values leave out spin–orbit coupling, which narrows the ground state's gap by 0.33 eV.", "As the Fermi level rises through the gap, the defect's charge goes from +2 to 0, then −2. (+2/0) lies 0.87 eV above the valence-band top and 1.00 eV below the conduction-band bottom. It takes more than one electron at once (negative U), and there the charge +1 lies 0.23 eV higher. (0/−2) lies 1.45 eV above the valence-band top and 0.41 eV below the conduction-band bottom. It takes more than one electron at once (negative U), and there the charge −1 lies 0.16 eV higher.", "Counting from the valence-band top, the study from r²SCAN's energies, in the same gap, has (+2/0) at 0.81 eV; (0/−2) at 1.42 eV.", "At a charge of +2, its 2 nearest Ag (at first 2.54 Å away) move about 0.5 Å outwards, its nearest In (at first 2.57 Å away) moves about 0.4 Å outwards, and its nearest Bi (at first 2.59 Å away) moves about 0.7 Å outwards. At a charge of 0, its 2 nearest Ag (at first 2.54 Å away) move about 0.75 Å inwards, its nearest In (at first 2.57 Å away) moves about 0.45 Å outwards, and its nearest Bi (at first 2.59 Å away) moves about 0.75 Å inwards. At a charge of −2, one Bi atom nearby moves 1.1 Å towards the site, and then has 3 S at 2.72 to 3.29 Å, 2 Ag at 2.93 Å and 1 In at 3.20 Å."]}, "run_times": {"this_property": ["Our DFT code, r²SCAN single point (18 atoms, 24 k-points): 15 s on 4 vCPUs (AMD EPYC).", "Our DFT code, HSE06 single point with band energies (18 atoms, 60 k-points, bands at 3 k-points): 4.1 min on 32 vCPUs (Intel Xeon).", "Our DFT code, r²SCAN single point with band energies (18 atoms, 81 k-points, bands at 4 k-points): 27 s on 4 vCPUs (AMD EPYC).", "Our DFT code, r²SCAN DFPT Γ-point phonons, permittivity and Born charges with their ground state (18 atoms, 81 k-points, further k-points of its own for the field's response): 2.9 min on 16 vCPUs (AMD EPYC).", "Our DFT code, r²SCAN DFPT Γ-point phonons with their ground state (18 atoms, 240 k-points): 4.5 min on 16 vCPUs (AMD EPYC).", "pydefect, finite-size charge corrections, 24 runs: 2 to 5 s each on 4 vCPUs, summing to 64 s.", "Its runs, timed or not, include those on the perfect crystal, and the semilocal search for the defect's structures."]}}